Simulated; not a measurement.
{"formula": "Mo2NiRh", "space_group": "Pmmn", "property": "electric field gradients and quadrupole couplings", "method": {"name": "r²SCAN", "program": "our DFT code", "known_error": "In our tests on 74 crystals, 83 quadrupole couplings of various elements lay typically 10% from the measured ones, and within 25% four times in five, though small ones can be far off."}, "notes": ["The gradients are for atoms at rest. Vzz is the tensor's principal value of largest size. A coupling is the size of eQVzz/h, for the isotope's tabulated quadrupole moment Q (Stone, IAEA, INDC(NDS)-0833, 2021).", "The gradient at Ni is less sure than the known error says. In our repeats of gradients over 0.3 × 10²¹ V/m² that passed our other checks, our DFT code's and VASP's sizes differed by over a quarter at 17 of 48 sites of Ni and 12 of 44 of Ir, against 4% of all others."], "caution": "Some of these results are doubtful; see the notes after them.", "structure": {"origin_choice": 2, "cell": {"a": 4.347, "b": 5.302, "c": 4.756}, "sites": [["Mo", "4e", 0.25, 0.0043, 0.1714], ["Ni", "2a", 0.25, 0.25, 0.6682], ["Rh", "2b", 0.25, 0.75, 0.657]], "relaxed_in": "r²SCAN", "starting_structure": "a calculated one from the Alexandria database"}, "values": {"sites": {"Mo": {"Vzz_1e21_V_per_m2": -5.53, "asymmetry": 0.59, "Vzz_axis": "along a", "isotope": "95Mo", "quadrupole_coupling_size_MHz": 2.94, "highest_NQR_line_MHz": 0.833}, "Ni": {"Vzz_1e21_V_per_m2": 0.91, "asymmetry": 0.18, "isotope": "61Ni", "quadrupole_coupling_size_MHz": 3.58, "highest_NQR_line_MHz": 1.8}, "Rh": {"Vzz_1e21_V_per_m2": 2.32, "asymmetry": 0.0}}}, "ground_state": {"method": "r²SCAN", "program": "our DFT code", "energy_above_hull_meV_per_atom": 24, "magnetic_order": "none"}, "notes_on_the_results": {"notes": ["By Löwdin's projections, Mo's d orbitals hold 5.32 electrons, and dxy + dx²−y² − (dxz + dyz)/2 − dz² is −0.06, with z along the axis of Vzz. These counts move charge from anions to cations, so they compare only between sites with like neighbours, and to about 0.03 electron. A positive imbalance makes Vzz more positive, but uneven p orbitals, which aren't counted, often outweigh it.", "At Ni and Rh, a coarser mesh of k-points may change the gradient by up to a quarter, or by 0.04 × 10²¹ V/m² where it is small."]}, "run_times": {"this_property": ["Our DFT code, r²SCAN single point with electric field gradients, 2 runs (8 atoms): 9 s (1,760 k-points) and 14 s (3,432 k-points) on 16 vCPUs (AMD EPYC).", "Our DFT code, r²SCAN single point (8 atoms, 784 k-points): 18 s on 4 vCPUs (AMD EPYC).", "Together these used 7.3 vCPU-minutes."]}}